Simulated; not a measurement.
{"subject": "Diffusion of one Zn adatom at a B step (with a triangular microfacet) of Cu(111)", "series": ["Adatoms at a B step (with a triangular microfacet) of Cu(111), in which the adatom changes", "Zn adatoms at a B step (with a triangular microfacet) of metals' close-packed faces, in which the substrate's metal changes"], "substrate": "The cell has Cu₉₆ and one adatom, in 10.07 × 11.81 Å at 90°, and is 24.2 Å high. It was cut from the fcc crystal (a = 3.561 Å in r²SCAN+rVV10), with close-packed rows along x, and its lowest 48 atoms are held. The slab is the vicinal (3 3 2) face, whose straight steps have no kinks and lie only five or six rows apart. The clean slab was relaxed in each semilocal method, also from one random shake, which found nothing lower by over 0.02 eV. No other reconstruction was tried, whatever the real face does.", "method": {"r²SCAN+rVV10": "Plane-wave PAW in the DFT code, with a cutoff of 450 eV (the middle of a smooth one), 3 × 3 k-points centred on Γ, Gaussian smearing of 0.15 eV extrapolated to zero, and a dipole correction. Sites and saddles were run without spin, unless a test of each found a lower magnetic state. Each site and saddle is converged to 0.03 eV/Å on DFT's own forces, and each saddle's DFT curvature along its path is negative or nearly zero, unless a doubt says otherwise. Forces had an SCF tolerance of 1e-6 eV an atom, which is looser than the default. Each energy had the default, and the program's search for lower electronic states.", "PBEsol": "Converged in the same way at its own lattice constant (+0.1%), with a cutoff of 420 eV. Its points began at r²SCAN+rVV10's, and it had no search of its own for other sites or paths.", "RPBE": "Converged in the same way at its own lattice constant (+3.2%), with a cutoff of 420 eV. Its points began at r²SCAN+rVV10's, and it had no search of its own for other sites or paths.", "search": "The learned potential PET-MAD-S v1.6.0, corrected to this case's 30 r²SCAN+rVV10 points, proposed the structures. From 17 unlike places it found 6 sites and traced 5 paths between sites, and 3 exchanges with one surface atom, of which DFT followed the lowest if it came within about 0.6 eV of the hops. Every energy here is DFT's, but which sites a saddle joins, and the stability of each point in other directions, rest on that corrected potential.", "left_out": "The energies have no zero-point or thermal part, and no spin–orbit coupling. The cell is neutral, and the surface has no defects but those named."}, "known_errors": ["Against 5 measured barriers along steps, r²SCAN+rVV10's median error is 35% (0.27 eV), and against 10 measured Ehrlich–Schwoebel barriers it is 0.15 eV (120% of their mean size), with 0.68 eV the worst. PBEsol's are 39% and 136%, and RPBE's 30% and 98%. Always guessing the median measured value would err by 18% and 0.05 eV (44%), so both miss our marks. It was noticed afterwards that one measured descent probably counts from a trap at the step's brink. Counted so, r²SCAN+rVV10's median error falls to 0.10 eV (85%), which still misses. Real steps have kinks, at which descent can be easier. On flat faces, mostly of metals, r²SCAN+rVV10's barriers have a median error of 26% against 87 measurements, which misses our mark of 20%.", "Against 26 measured adsorption energies of metal atoms, nearly all on metals, r²SCAN+rVV10's median error is 26% (0.53 eV; always guessing the measured median gives 15%), and it binds too strongly in 21. That misses our mark of 10%.", "A harder search from other starts, begun on another potential, was made for 7 random cases of this sort (1 slower one had not ended, and may do worse). It changed none of 27 barriers by over 0.03 eV, and 1 more had a value in only one of the searches. Rearranged structures are only met by chance, and it met one over 0.1 eV below the usual search's lowest in none of those cases.", "In 4 random cases at steps, one more layer with a finer k-mesh and more vacuum changed barriers by a mean of 0.02 eV (4% of their mean size) and at most 0.05 eV, and adsorption energies by a mean of 0.01 eV (1% or less of their mean size) and at most 0.01 eV. It changed one case's Ehrlich–Schwoebel barriers by more, from +0.09 to -0.06 eV by a hop, and from -0.07 to -0.16 by exchange. Wider terraces weren't tried. "], "meanings": "An adsorption energy is from the clean slab and the free atom, and is negative where the atom binds. The terrace's hop runs along the step, between the first and second rows behind the edge's own. A barrier for descending counts from the lowest site at the brink, or from the terrace's if the brink has none. An Ehrlich–Schwoebel barrier is the descent's saddle less that of the terrace's hop. In an exchange the adatom takes the place of an atom of the edge, and pushes it out to the step's foot. Exchange on the terrace and along the foot isn't covered, though on some (100) faces it is the terrace's easier move.", "energies_eV": {"barrier for hopping on the terrace": {"r²SCAN+rVV10": 0.05, "PBEsol": 0.053, "RPBE": 0.042}, "barrier for hopping along the step's foot": {"r²SCAN+rVV10": 0.308, "PBEsol": 0.303, "RPBE": 0.24}, "barrier for descending by a hop": {"r²SCAN+rVV10": 0.281, "PBEsol": 0.279, "RPBE": 0.147}, "Ehrlich–Schwoebel barrier, by a hop": {"r²SCAN+rVV10": 0.225, "PBEsol": 0.215, "RPBE": 0.091}, "barrier for descending by exchange": {"r²SCAN+rVV10": 0.207, "PBEsol": 0.216, "RPBE": 0.22}, "Ehrlich–Schwoebel barrier, by exchange": {"r²SCAN+rVV10": 0.151, "PBEsol": 0.152, "RPBE": 0.164}, "energy at the step's foot, from the terrace": {"r²SCAN+rVV10": -0.639, "PBEsol": -0.619, "RPBE": -0.419}, "adsorption energy at the step's foot": {"r²SCAN+rVV10": -2.156, "PBEsol": -2.045, "RPBE": -1.151}}, "agreement_between_methods": ["The barrier for hopping along the step's foot spans 0.068 eV among these 3 methods, or 24% of their mean size.", "The adsorption energy at the step's foot spans 1.005 eV among these 3 methods, or 56% of their mean size.", "Of descent by a hop and descent by exchange, descent by a hop is lower in RPBE, while descent by exchange is lower in r²SCAN+rVV10 and PBEsol.", "They agree on the sign of each energy that more than one of them gives."], "rates_per_second": {"about": "At 25, 100, 250 and 400 °C, for crossing one copy of that saddle from the site that its barrier counts from, by transition-state theory with no tunnelling or recrossing. Every method takes r²SCAN+rVV10's prefactors, which treat the adatom alone, on a held slab, as a quantum harmonic oscillator. The prefactors haven't been checked against measurements, and an error of 0.1 eV in a barrier changes a rate 49-fold at 25 °C and 5.6-fold at 400 °C.", "hopping on the terrace": {"prefactor": "1.6e12, 1.6e12, 1.6e12, 1.6e12 (from vibrations of 2.2, 2.2 and 4.8 THz at the site, and 2.9 and 4.9 THz across the saddle)", "note": "The barrier is under 3 kT from 25 °C in r²SCAN+rVV10, PBEsol and RPBE. The motion is then no longer by separate hops, and the rate is only a scale.", "r²SCAN+rVV10": "2.3e11, 3.4e11, 5.3e11, 6.7e11", "PBEsol": "2.0e11, 3.1e11, 4.9e11, 6.4e11", "RPBE": "3.1e11, 4.3e11, 6.3e11, 7.7e11", "fastest_over_slowest": "1.5, 1.4, 1.3, 1.2"}, "hopping along the step's foot": {"prefactor": "2.2e12, 2.2e12, 2.2e12, 2.2e12 (from vibrations of 2.6, 4.1 and 4.6 THz at the site, and 4.3 and 5.2 THz across the saddle)", "r²SCAN+rVV10": "1.4e7, 1.6e8, 2.4e9, 1.1e10", "PBEsol": "1.7e7, 1.8e8, 2.7e9, 1.2e10", "RPBE": "2.0e8, 1.3e9, 1.1e10, 3.6e10", "fastest_over_slowest": "14, 8.3, 4.5, 3.2"}, "descending by a hop": {"prefactor": "2.2e12, 2.2e12, 2.1e12, 2.1e12 (from vibrations of 2.1, 2.2 and 4.8 THz at the site, and 2.4 and 4.3 THz across the saddle)", "note": "The barrier is under 3 kT from 400 °C in RPBE. The motion is then no longer by separate hops, and the rate is only a scale.", "r²SCAN+rVV10": "3.8e7, 3.4e8, 4.2e9, 1.7e10", "PBEsol": "4.2e7, 3.7e8, 4.4e9, 1.7e10", "RPBE": "7.1e9, 2.2e10, 8.2e10, 1.7e11", "fastest_over_slowest": "1.8e2, 65, 20, 10"}, "descending by exchange": {"prefactor": "1.6e12, 1.6e12, 1.6e12, 1.6e12 (assumed to be that for hopping on the terrace, so these rates may be tenfold off or more)", "r²SCAN+rVV10": "5.0e8, 2.5e9, 1.6e10, 4.5e10", "PBEsol": "3.6e8, 1.9e9, 1.3e10, 3.8e10", "RPBE": "3.0e8, 1.7e9, 1.2e10, 3.6e10", "fastest_over_slowest": "1.7, 1.5, 1.3, 1.3"}}, "sites_and_saddles_in_r²SCAN+rVV10": {"terrace site": {"nearest_neighbours_A": "3 Cu at 2.41", "distance_beyond_the_edge's_row_A": -2.84, "height_over_the_edge's_row_A": 1.97, "most_displaced_atom_of_the_slab": "Cu, by 0.03 Å", "adatom's_Bader_charge_e": 0.2, "adatom's_Hirshfeld_moment_muB": 0.0, "change_in_the_work_function_eV": -0.32, "atoms_around_the_adatom_A": "Zn 0.00 0.00 0.00; Cu 0.00 -1.12 -2.13; Cu 1.29 1.05 -1.74; Cu -1.29 1.05 -1.74; Cu 0.00 3.14 -1.43; Cu 2.52 -1.10 -2.10; Cu -2.52 -1.10 -2.10; Cu 1.26 -0.01 -3.99; Cu -1.26 -0.01 -3.99"}, "saddle on the terrace": {"energy_over_the_terrace_site_eV": 0.05, "nearest_neighbours_A": "2 Cu at 2.35", "distance_beyond_the_edge's_row_A": -3.21, "height_over_the_edge's_row_A": 1.97, "most_displaced_atom_of_the_slab": "Cu, by 0.09 Å", "adatom's_Bader_charge_e": 0.2, "adatom's_Hirshfeld_moment_muB": 0.0, "change_in_the_work_function_eV": -0.32, "adatom's_rough_share_of_the_motion_along_the_path": 0.98, "atoms_around_the_adatom_A": "Zn 0.00 0.00 0.00; Cu -0.67 -0.78 -2.11; Cu 0.66 1.46 -1.72; Cu 1.86 -0.73 -1.99; Cu -1.86 1.37 -1.62; Cu 0.62 -2.88 -2.41; Cu -0.63 3.53 -1.37; Cu 3.16 1.41 -1.67; Cu -3.17 -0.74 -2.05; Cu 0.62 0.35 -3.94"}, "site at the brink": {"energy_over_the_terrace_site_eV": -0.006, "nearest_neighbours_A": "3 Cu at 2.41", "distance_beyond_the_edge's_row_A": -1.35, "height_over_the_edge's_row_A": 1.95, "most_displaced_atom_of_the_slab": "Cu, by 0.04 Å", "adatom's_Bader_charge_e": 0.18, "adatom's_Hirshfeld_moment_muB": 0.0, "change_in_the_work_function_eV": -0.3, "atoms_around_the_adatom_A": "Zn 0.00 0.00 0.00; Cu 0.00 1.71 -1.69; Cu 1.28 -0.45 -1.99; Cu -1.29 -0.45 -1.99; Cu 2.51 1.67 -1.67; Cu -2.51 1.67 -1.67; Cu 0.00 -2.57 -2.35; Cu 0.00 0.69 -3.90"}, "saddle of the descent by a hop": {"energy_over_the_terrace_site_eV": 0.275, "nearest_neighbours_A": "2 Cu at 2.39", "distance_beyond_the_edge's_row_A": 1.04, "height_over_the_edge's_row_A": 1.74, "most_displaced_atom_of_the_slab": "Cu, by 0.02 Å", "adatom's_Bader_charge_e": 0.16, "adatom's_Hirshfeld_moment_muB": 0.0, "change_in_the_work_function_eV": -0.31, "adatom's_rough_share_of_the_motion_along_the_path": 0.99, "atoms_around_the_adatom_A": "Zn 0.00 0.00 0.00; Cu -1.27 -0.72 -1.89; Cu 1.28 -0.72 -1.89; Cu 0.00 -2.85 -2.20; Cu 0.00 0.47 -3.66; Cu -3.77 -0.73 -1.89; Cu 3.78 -0.73 -1.89"}, "saddle of the descent by exchange": {"energy_over_the_terrace_site_eV": 0.201, "nearest_neighbours_A": "1 Cu at 2.32, 1 Cu at 2.40, 1 Cu at 2.41", "distance_beyond_the_edge's_row_A": -0.83, "height_over_the_edge's_row_A": 1.61, "most_displaced_atom_of_the_slab": "Cu, by 0.76 Å", "adatom's_Bader_charge_e": 0.15, "adatom's_Hirshfeld_moment_muB": 0.0, "change_in_the_work_function_eV": -0.19, "adatom's_rough_share_of_the_motion_along_the_path": 0.25, "atoms_around_the_adatom_A": "Zn 0.00 0.00 0.00; Cu -0.02 1.86 -1.39; Cu 1.25 -1.06 -1.75; Cu -1.29 -1.06 -1.74; Cu 2.39 1.09 -1.41; Cu -2.44 1.09 -1.41; Cu -0.02 0.15 -3.58; Cu -0.02 -3.16 -2.12"}, "site at the step's foot": {"energy_over_the_terrace_site_eV": -0.639, "nearest_neighbours_A": "1 Cu at 2.42, 2 Cu at 2.47, 2 Cu at 2.50", "distance_beyond_the_edge's_row_A": 2.18, "height_over_the_edge's_row_A": 0.0, "most_displaced_atom_of_the_slab": "Cu, by 0.10 Å", "adatom's_Bader_charge_e": 0.19, "adatom's_Hirshfeld_moment_muB": 0.0, "change_in_the_work_function_eV": -0.06, "atoms_around_the_adatom_A": "Zn 0.00 0.00 0.00; Cu 0.00 -1.00 -2.21; Cu -1.27 1.19 -1.76; Cu 1.27 1.19 -1.76; Cu -1.25 -2.13 -0.34; Cu 1.25 -2.13 -0.34; Cu 2.52 -0.95 -2.12; Cu -2.52 -0.95 -2.12; Cu 0.00 3.29 -1.40"}, "saddle along the step's foot": {"energy_over_the_terrace_site_eV": -0.331, "nearest_neighbours_A": "1 Cu at 2.31, 1 Cu at 2.32, 2 Cu at 2.64", "distance_beyond_the_edge's_row_A": 2.16, "height_over_the_edge's_row_A": 0.03, "most_displaced_atom_of_the_slab": "Cu, by 0.19 Å", "adatom's_Bader_charge_e": 0.24, "adatom's_Hirshfeld_moment_muB": 0.0, "change_in_the_work_function_eV": -0.08, "adatom's_rough_share_of_the_motion_along_the_path": 0.94, "atoms_around_the_adatom_A": "Zn 0.00 0.00 0.00; Cu 0.00 1.30 -1.91; Cu 0.00 -2.29 -0.34; Cu -1.25 -0.94 -2.12; Cu 1.25 -0.94 -2.12; Cu -2.51 1.19 -1.78; Cu -2.49 -2.13 -0.37; Cu 2.51 1.19 -1.78; Cu 2.49 -2.13 -0.37; Cu 1.27 3.33 -1.44; Cu -1.27 3.33 -1.44; Cu 0.00 -3.14 -2.60; Cu 0.00 0.09 -4.08"}}, "clean_surface": {"work_function_eV": {"r²SCAN+rVV10": 4.74, "PBEsol": 4.77, "RPBE": 4.43}}, "free_atom": {"moment_muB": {"r²SCAN+rVV10": 0.0, "PBEsol": 0.0, "RPBE": 0.0}}, "run_times": ["r²SCAN+rVV10 relaxation of a bulk metal in the DFT code (1 atoms): 8 s on 8 vCPUs (AMD EPYC).", "r²SCAN+rVV10 relaxation of a clean slab (96 atoms): 491 s on 16 vCPUs (AMD EPYC).", "search for sites and paths on the learned potential PET-MAD-S v1.6.0 (97 atoms): 262 s on 8 vCPUs (AMD EPYC).", "r²SCAN+rVV10 single points that steer the search in the DFT code, 5 runs (97 atoms): 120 to 380 s each on 16 vCPUs (AMD EPYC, Intel Xeon).", "search for sites and paths on the learned potential PET-MAD-S v1.6.0, corrected to the DFT points so far, 3 runs (97 atoms): 269 to 484 s each on 8 vCPUs (AMD EPYC).", "r²SCAN+rVV10 points that settle a minimum, and its search for lower states, in the DFT code, 4 runs (97 atoms): 804 to 1,288 s each on 16 vCPUs (AMD EPYC, Intel Xeon).", "r²SCAN+rVV10 points that settle a saddle, and its search for lower states, in the DFT code, 4 runs (97 atoms): 580 to 1,078 s each on 16 vCPUs (AMD EPYC, Intel Xeon).", "r²SCAN+rVV10 single point of a clean slab, with the search for lower states, in the DFT code (96 atoms): 538 s on 16 vCPUs (AMD EPYC).", "r²SCAN+rVV10 states of a free atom in the DFT code (1 atoms): 23 s on 8 vCPUs (AMD EPYC).", "r²SCAN+rVV10 single points for the adatom's vibrations in the DFT code, 6 runs (97 atoms): 312 to 675 s each on 16 vCPUs (AMD EPYC, AMD EPYC 9755, Intel Xeon, Intel Xeon 6975P-C).", "PBEsol relaxation of a bulk metal in the DFT code (1 atoms): 7 s on 8 vCPUs (AMD EPYC).", "PBEsol relaxation of a clean slab, 2 runs (96 atoms): 31 to 380 s each on 16 vCPUs (AMD EPYC).", "PBEsol single point of a clean slab, with the search for lower states, in the DFT code (96 atoms): 314 s on 16 vCPUs (AMD EPYC).", "PBEsol states of a free atom in the DFT code (1 atoms): 11 s on 8 vCPUs (AMD EPYC).", "PBEsol points that settle a minimum, and its search for lower states, in the DFT code, 3 runs (97 atoms): 489 to 1,273 s each on 16 vCPUs (Intel Xeon).", "PBEsol points that settle a saddle, and its search for lower states, in the DFT code, 4 runs (97 atoms): 515 to 862 s each on 16 vCPUs (AMD EPYC, Intel Xeon).", "RPBE relaxation of a bulk metal in the DFT code (1 atoms): 6 s on 8 vCPUs (AMD EPYC).", "RPBE relaxation of a clean slab, 2 runs (96 atoms): 41 to 372 s each on 16 vCPUs (AMD EPYC).", "RPBE single point of a clean slab, with the search for lower states, in the DFT code (96 atoms): 398 s on 16 vCPUs (AMD EPYC).", "RPBE states of a free atom in the DFT code (1 atoms): 7 s on 8 vCPUs (AMD EPYC).", "RPBE points that settle a minimum, and its search for lower states, in the DFT code, 3 runs (97 atoms): 576 to 636 s each on 16 vCPUs (AMD EPYC, Intel Xeon).", "RPBE points that settle a saddle, and its search for lower states, in the DFT code, 4 runs (97 atoms): 490 to 970 s each on 16 vCPUs (AMD EPYC, Intel Xeon)."]}